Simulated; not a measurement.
{"formula": "CmTiO3", "space_group": "Pnma", "property": "electric field gradients and quadrupole couplings", "method": {"name": "r²SCAN+U (U = 1.4 eV on Ti)", "program": "dft", "known_error": "In our tests on 74 crystals, none a known magnet or with a U, 83 quadrupole couplings lay typically 10% from the measured ones, but small ones can be far off, and in four salts with nearly degenerate d orbitals Fe's Mössbauer splittings were mostly 1.6 to 3 times too large."}, "notes": ["The gradients are for atoms at rest. Vzz is the tensor's principal value of largest size. A coupling is the size of eQVzz/h, for the isotope's tabulated quadrupole moment Q (Stone, IAEA, INDC(NDS)-0833, 2021). A site's number counts its element's sites in the structure's order.", "Spin–orbit coupling is left out, which can move the gradients at and beside Cm. In our tests it moved some heavy elements' by next to nothing, and Bi's in Bi₂Se₃ by over half.", "The gradients are those of the magnetic state, whose order, uneven filling of the orbitals or slight distortion can give a site a gradient or an asymmetry that the structure's symmetry forbids. Where it makes a site's atoms differ, the largest is given. An NQR line leaves out the hyperfine field of that order, which would split it.", "The remaining notes are on the crystal's structure and ground state.", "Nearly all the compounds of Cm from which the hull is built are copies of like elements' compounds, so a missing competing phase is likelier than usual.", "In our tests on oxides, the gap in r²SCAN with a U missed measured ones by 0.5 eV on average, and was about as often too wide as too narrow.", "r²SCAN+U can choose the wrong magnetic order, or give one to a crystal that really has none."], "caution": "The crystal's structure or ground state is in some doubt; see the notes after the results.", "structure": {"cell": {"a": 5.754, "b": 7.729, "c": 5.466}, "sites": [["Cm", "4c", 0.0705, 0.25, 0.4798], ["Ti", "4a", 0, 0, 0], ["O", "4c", 0.4743, 0.25, 0.6059], ["O", "8d", 0.1955, 0.5517, 0.6979]], "relaxed_in": "r²SCAN+U (U = 1.4 eV on Ti)", "starting_structure": "a guess, made by putting other elements into another crystal's structure, with its cell estimated from like compounds, by learned potentials and a fit to DFT's volumes"}, "values": {"sites": {"Cm": {"Vzz_1e21_V_per_m2": null}, "Ti": {"Vzz_1e21_V_per_m2": 6.38, "asymmetry": 0.75, "Vzz_axis": "at 42° to its shortest bond (to O)", "isotope": "49Ti", "quadrupole_coupling_size_MHz": 38.1, "highest_NQR_line_MHz": 7.67}, "O1": {"Vzz_1e21_V_per_m2": -1.35, "asymmetry": 0.05, "isotope": "17O", "quadrupole_coupling_size_MHz": 0.836, "highest_NQR_line_MHz": 0.251}, "O2": {"Vzz_1e21_V_per_m2": -1.72, "asymmetry": 0.5, "isotope": "17O", "quadrupole_coupling_size_MHz": 1.06, "highest_NQR_line_MHz": 0.305}}}, "ground_state": {"method": "r²SCAN+U", "program": "dft", "energy_above_hull_meV_per_atom": 0, "magnetic_order": "ferrimagnetic"}, "notes_on_the_results": {"notes": ["In 10²¹ V/m², Vzz comes out as −25.5 (asymmetry 0.04) at Cm. That isn't given as a value, since the f shell may be partly filled, and this calculation can't be relied on for which of its orbitals are filled.", "The remaining notes are on the crystal's structure and ground state.", "The lowest calculated mixture of competing phases rests on the fitted energy of Ti, with which that metal's compounds are usually off by 0.1 eV for each of its atoms, and seldom by over 0.3. Alloys and other metal-rich compounds of Ti are left out in r²SCAN+U, and one of them might lower the mixture.", "The electrons with a U may settle in several states, and this is the lowest that a search found in this cell."]}, "run_times": {"this_property": ["r²SCAN+U single point with electric field gradients (20 atoms, 160 k-points, spin-polarised): 55 s on 16 vCPUs (Intel Xeon)."]}}